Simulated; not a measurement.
{"formula": "TlCeNiF6", "space_group": "P-31c", "property": "magnetic ordering temperature, exchange couplings and magnons", "method": {"name": "r²SCAN+U (U = 1 eV on Ce and 2.4 eV on Ni) fit to collinear orders' energies, with a classical Monte Carlo", "program": "The DFT code and UppASD 6.0.2", "known_error": "On oxides and fluorides with a U it was mostly too low, and came within a quarter of the measured ordering temperature for 7 of 9 in our first test but only 1 of 11 in a second, where it gave 0.1 to 2 times the measured one, and it was far too high for a ferromagnetic iodide."}, "notes": ["These values belong to the calculated collinear order, which may well not be the real one, and another order would have others.", "The couplings are from the energies of collinear orders, with the relaxed crystal held. 12 runs were made, in cells of up to 36 atoms. The k-meshes have 16 to 32 points.", "The Curie–Weiss temperature is much rougher than an ordering temperature, and can have the wrong sign where couplings compete.", "With a U the couplings and magnons may still be too strong. Classical spins order too low, which can hide that in the temperature.", "The remaining notes are on the crystal's structure and ground state.", "In our tests on five chlorides and bromides, the gap in r²SCAN with a U was up to 1.5 eV too narrow. We have tested no fluoride, whose gap may be several eV too narrow.", "r²SCAN+U can choose the wrong magnetic order, or give one to a crystal that really has none."], "caution": "Some of these results are doubtful; see the notes after them.", "values": {"curie_temperature_K": null}, "structure": {"cell": {"a": 5.865, "c": 11.364}, "sites": [["Tl", "2b", 0, 0, 0], ["Ce", "2c", "1/3", "2/3", 0.25], ["Ni", "2d", "2/3", "1/3", 0.25], ["F", "12i", 0.0372, 0.3921, 0.6509]], "relaxed_in": "r²SCAN+U (U = 1 eV on Ce and 2.4 eV on Ni)", "starting_structure": "a calculated one from the Alexandria database"}, "ground_state": {"method": "r²SCAN+U", "program": "dft", "energy_above_hull_meV_per_atom": 134, "magnetic_order": "ferromagnetic", "kind_of_order_is_decided_in_this_method": false}, "notes_on_the_results": {"notes": ["The fit is too poor for any of the figures below to be given as a value. Such a misfit comes from couplings of more than two spins, from orbitals that are filled differently in different orders, or from longer couplings than could be fitted.", "They are fitted to E = −Σ J e·e over pairs of unit vectors, so a positive J favours parallel spins. There are 7 couplings, out to 6.8 Å, which take in those of longer bonds. Of the couplings, 6 are too small to tell from none, and taken as none. The fit misses the energies by 0.02 meV per spin, where those energies span 0.29 meV per spin. The spins are Ce 1.0 and Ni 2.0 μB, by the orders' net moments. Spin–orbit coupling is left out, and the functional describes the f moments of Ce badly, so what follows may be far from the truth.", "The chief couplings in meV, each with the first atom's number of such neighbours: Ce–Ni +0.08 (3 at 3.39 Å).", "All of one atom's couplings add up to: Ce +0.24, Ni +0.24 meV.", "In the model this order is stable against every small turn, so no spiral, canting or other order lies lower.", "In a classical Monte Carlo (UppASD) it orders at 0.35 K, against 0.95 K in mean field. In one direction its order has next to no stiffness, since its layers or chains are hardly coupled or since couplings cancel, and a lone layer or chain of such spins never quite orders. So the Monte Carlo's figure is only an estimate: the temperature at which the order spreads across the finite sample that was simulated, or across one of its layers. Whether and where the real crystal orders would depend on its anisotropy and on quantum fluctuations, which are left out. The Curie–Weiss temperature is +0.76 K for these classical spins.", "Magnons, by UppASD's linear spin-wave theory without anisotropy: their band is 0.73 meV wide, and some spins twist almost freely, at least in one direction, so no stiffness is given for the long waves.", "With the same couplings, quantum spins that all had one S would have mean-field and Curie–Weiss temperatures (S + 1)/S times as large as these classical ones. But the model's moments differ in size, and if the real spins do too, no such factor holds.", "The remaining notes are on the crystal's structure and ground state.", "The magnetic order is undecided, since the lowest states are too close to rank with confidence."]}, "run_times": {"this_property": ["r²SCAN+U single point, 5 runs (18 atoms, 32 k-points, spin-polarised): 56 s to 1.9 min each on 4 vCPUs (Intel Xeon), summing to 6.7 min.", "r²SCAN+U single point, 7 runs (36 atoms, 16 k-points, spin-polarised): 27 to 84 s each on 16 vCPUs, summing to 6.9 min.", "UppASD, classical Heisenberg Monte Carlo temperature scan with the model's ground state and spin waves (4 spins and 6 couplings per cell, supercells of some thousands of spins): 28 s on 16 vCPUs (Intel Xeon).", "Together these used 2.4 vCPU-hours."]}}